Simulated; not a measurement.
{"formula": "LaPtO3", "space_group": "P2_1/m", "property": "electric field gradients and quadrupole couplings", "method": {"name": "r²SCAN", "program": "dft", "known_error": "In our tests on 74 crystals, none a known magnet or with a U, 83 quadrupole couplings lay typically 10% from the measured ones, but small ones can be far off, and in four salts with nearly degenerate d orbitals Fe's Mössbauer splittings were mostly 1.6 to 3 times too large."}, "notes": ["The gradients are for atoms at rest. Vzz is the tensor's principal value of largest size. A coupling is the size of eQVzz/h, for the isotope's tabulated quadrupole moment Q (Stone, IAEA, INDC(NDS)-0833, 2021). A site's number counts its element's sites in the structure's order.", "Spin–orbit coupling is left out, which can move the gradients at and beside Pt. In our tests it moved some heavy elements' by next to nothing, and Bi's in Bi₂Se₃ by over half.", "The gradients are those of the magnetic state, whose order, uneven filling of the orbitals or slight distortion can give a site a gradient or an asymmetry that the structure's symmetry forbids. Where it makes a site's atoms differ, the largest is given. An NQR line leaves out the hyperfine field of that order, which would split it.", "The remaining notes are on the crystal's structure and ground state.", "Without a U, r²SCAN can turn an insulating oxide or halide with moments into a metal.", "The magnetic orders were compared without spin–orbit coupling, which is strong on Pt, and can change which is lowest.", "r²SCAN can give a metal moments that are too large, or that the real one lacks, and can choose the wrong order."], "caution": "Some of these results are doubtful; see the notes after them.", "structure": {"cell": {"a": 3.819, "b": 6.976, "c": 5.455, "beta": 92.09}, "sites": [["La", "2e", 0.2745, 0.25, 0.5201], ["Pt", "2a", 0, 0, 0], ["O", "2e", 0.8556, 0.25, 0.144], ["O", "4f", 0.2329, 0.5572, 0.3169]], "relaxed_in": "r²SCAN", "starting_structure": "a calculated one from the Alexandria database"}, "values": {"sites": {"La": {"Vzz_1e21_V_per_m2": 22.2, "asymmetry": 0.29, "Vzz_axis": "at 66° to its shortest bond (to O)", "isotope": "139La", "quadrupole_coupling_size_MHz": 111, "highest_NQR_line_MHz": 23.5}, "Pt": {"Vzz_1e21_V_per_m2": null}, "O1": {"Vzz_1e21_V_per_m2": 8.15, "asymmetry": 0.52, "isotope": "17O", "quadrupole_coupling_size_MHz": 5.04, "highest_NQR_line_MHz": 1.44}, "O2": {"Vzz_1e21_V_per_m2": 7.87, "asymmetry": 0.35, "isotope": "17O", "quadrupole_coupling_size_MHz": 4.87, "highest_NQR_line_MHz": 1.43}}}, "ground_state": {"method": "r²SCAN", "program": "dft", "energy_above_hull_meV_per_atom": 102, "magnetic_order": "ferromagnetic", "kind_of_order_is_decided_in_this_method": false}, "notes_on_the_results": {"notes": ["In 10²¹ V/m², Vzz comes out as +15.5 (asymmetry 0.83) at Pt. That isn't given as a value, since it's what is left of large parts that cancel, on which our codes have disagreed.", "At O1 and O2, a coarser mesh of k-points may change the gradient by up to a quarter, or by 0.04 × 10²¹ V/m² where it is small.", "Where the asymmetry is near 1, Vzz's sign and axis say little.", "The remaining notes are on the crystal's structure and ground state.", "Another structure of this formula, one from Alexandria in space group Pbcm, lies 48 meV per atom below the crystal.", "The magnetic order is undecided, since the lowest states are too close to rank with confidence.", "Spin–orbit coupling takes the ground state's density of states at the Fermi level from 0.23 to 0.37 per eV per atom."]}, "run_times": {"this_property": ["r²SCAN single point with electric field gradients, 2 runs (10 atoms, spin-polarised): 57 s (1,296 k-points) and 3.4 min (2,592 k-points) on 16 vCPUs."]}}